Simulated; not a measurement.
{"material": "Sn(100) on Ta₂Si(101) (CuAl₂ structure)", "family": "metal films on silicides and a germanide", "design": {"metal": "Sn(100)", "substrate": "Ta2Si(101)"}, "interface": "Sn(100) on Ta₂Si(101) (CuAl₂ structure)", "metal_structure": "β-tin", "model": "A clean film on a clean face, at 0 K. It is strained to a common cell with at least six of its atoms to a layer, and never to a smaller one or a multiple of that, even where the two lattices match, so it usually meets the face at many different sites. The work of adhesion is the work to part them, or twice the metal's surface energy if that is less. The contact angle follows from it by the Young–Dupré equation.", "method": "r²SCAN+rVV10 with PAW at 450 eV, in the DFT code. The learned potential PET-MAD searched for the face's reconstruction and the film's placing, and DFT relaxed the lowest that it found, with the ceramic's lower half held and the film's outer layers rigid. There is no dipole correction. Each material's crystal and surface energy, and an insulator's band edges, were calculated once beforehand, and aren't among this design's timed runs.", "check_against_measurements": {"summary": "No measurement of wetting was found for these crystals, so the values are unchecked. On insulating oxides and halides, the same method's changes were 0.73 J/m² off, against 0.84 for predicting none.", "properties": {}}, "caution": "Some of these results are doubtful; see the notes after them.", "work_of_adhesion_J_per_m2": 1.19, "work_to_part_J_per_m2": 2.49, "work_to_part_before_sides_relax_J_per_m2": 3.04, "work_to_part_by_PET_MAD_J_per_m2": 2.11, "given_back_as_sides_relax_J_per_m2": {"film": 0.33, "ceramic": 0.23}, "contact_angle_degrees": 0, "metal_surface_energy_J_per_m2": 0.59, "ceramic_surface_energy_mean_of_both_faces_J_per_m2": 3.06, "first_layer_above_highest_ceramic_atom_angstrom": 2.02, "first_layer_to_nearest_ceramic_atom": {"Sn–Ta": {"least_angstrom": 2.81, "mean_angstrom": 2.9, "film_atoms": 8, "film_atoms_near_the_least": 8, "near_means_within_angstrom": 0.35}, "Sn–Si": {"least_angstrom": 2.6, "mean_angstrom": 3.09, "film_atoms": 8, "film_atoms_near_the_least": 2, "near_means_within_angstrom": 0.35}}, "in_the_top_angstrom_of_a_cell_of_the_bare_face": "1 Si and 2 Ta", "area_angstrom2": 73.4, "film_principal_strains": [0.0168, -0.0249], "angle_as_laid_between_film_shortest_in_plane_bond_and_face_shortest_repeat_degrees": 23.3, "k_mesh": [4, 2, 1], "crystals": ["Ta₂Si is indexed in I4/mcm, with a = 6.153 Å, c = 5.041 Å, as DFT relaxed it. It started from the Materials Project's entry mp-2783, which PET-MAD relaxed first."], "structure_relaxed_by_PET_MAD": {"cell_angstrom": [[3.765, 4.867, 0.0], [-7.555, 9.734, 0.0], [0.0, 0.0, 32.324]], "elements": ["Ta", "Ta", "Ta", "Si", "Si", "Si", "Ta", "Ta", "Ta", "Ta", "Ta", "Ta", "Si", "Si", "Si", "Ta", "Ta", "Ta", "Ta", "Ta", "Ta", "Si", "Si", "Si", "Ta", "Ta", "Ta", "Ta", "Ta", "Ta", "Si", "Si", "Si", "Ta", "Ta", "Ta", "Ta", "Ta", "Ta", "Si", "Si", "Si", "Ta", "Ta", "Ta", "Ta", "Ta", "Ta", "Si", "Si", "Si", "Ta", "Ta", "Ta", "Sn", "Sn", "Sn", "Sn", "Sn", "Sn", "Sn", "Sn", "Sn", "Sn", "Sn", "Sn", "Sn", "Sn", "Sn", "Sn", "Sn", "Sn", "Sn", "Sn", "Sn", "Sn", "Sn", "Sn", "Sn", "Sn", "Sn", "Sn", "Sn", "Sn", "Sn", "Sn"], "positions_angstrom": [[-0.745, 3.185, 5.583], [-2.009, 8.052, 5.583], [-3.272, 12.919, 5.583], [1.822, 2.457, 5.5], [0.559, 7.324, 5.5], [-4.469, 7.324, 5.5], [-4.404, 9.945, 6.112], [1.888, 5.078, 6.112], [-3.141, 5.078, 6.112], [0.558, 0.839, 7.254], [-0.705, 5.706, 7.254], [-1.968, 10.573, 7.254], [0.638, 3.444, 7.668], [-0.626, 8.31, 7.668], [-5.654, 8.31, 7.668], [-4.429, 12.487, 7.96], [-1.903, 2.754, 7.96], [-3.166, 7.62, 7.96], [-4.438, 9.974, 9.278], [1.854, 5.107, 9.278], [-3.175, 5.107, 9.278], [-0.665, 4.405, 9.57], [-1.928, 9.272, 9.57], [-6.957, 9.272, 9.57], [0.628, 2.134, 9.935], [-0.636, 7.001, 9.935], [-1.899, 11.867, 9.935], [-4.491, 12.485, 11.178], [-1.964, 2.747, 11.192], [-3.222, 7.613, 11.188], [-3.166, 10.225, 11.54], [3.12, 5.361, 11.554], [-1.903, 5.352, 11.563], [0.601, 4.638, 11.908], [-0.651, 9.507, 11.903], [-5.681, 9.518, 11.897], [0.624, 2.145, 13.155], [-0.639, 7.012, 13.146], [-1.886, 11.883, 13.114], [-4.411, 11.195, 13.475], [1.849, 6.296, 13.504], [-3.144, 6.314, 13.496], [-4.362, 13.789, 13.817], [-1.804, 4.046, 13.85], [-3.06, 8.95, 13.813], [0.602, 4.641, 15.204], [-0.647, 9.569, 15.116], [-5.71, 9.581, 15.034], [-5.564, 12.175, 15.472], [0.642, 7.224, 15.43], [-4.348, 7.379, 15.373], [-3.023, 11.401, 15.701], [-0.517, 1.59, 15.686], [-1.862, 6.659, 15.774], [-1.958, 4.102, 17.047], [-0.451, 6.715, 18.343], [-4.713, 10.715, 17.916], [-3.044, 13.556, 17.613], [0.497, 2.865, 18.069], [2.03, 5.28, 17.992], [-2.421, 8.968, 17.405], [-4.242, 6.355, 17.845], [-1.395, 0.644, 20.982], [0.474, 3.075, 21.002], [-4.199, 6.737, 20.988], [-2.314, 9.111, 20.581], [-3.326, 3.007, 20.993], [-1.494, 5.35, 20.879], [-6.465, 8.7, 20.664], [-4.548, 11.139, 21.002], [-2.925, 3.518, 23.89], [-1.042, 5.951, 23.89], [-5.761, 9.601, 23.89], [-3.879, 12.034, 23.89], [-0.095, 2.301, 23.89], [1.788, 4.734, 23.89], [-2.931, 8.384, 23.89], [-4.814, 5.951, 23.89], [-1.507, 0.476, 26.824], [0.376, 2.909, 26.824], [-4.343, 6.559, 26.824], [-2.46, 8.993, 26.824], [-3.395, 2.909, 26.824], [-1.513, 5.343, 26.824], [-6.232, 8.993, 26.824], [-4.349, 11.426, 26.824]]}, "structure_relaxed_by_DFT": {"cell_angstrom": [[3.765, 4.867, 0.0], [-7.555, 9.734, 0.0], [0.0, 0.0, 32.324]], "elements": ["Ta", "Ta", "Ta", "Si", "Si", "Si", "Ta", "Ta", "Ta", "Ta", "Ta", "Ta", "Si", "Si", "Si", "Ta", "Ta", "Ta", "Ta", "Ta", "Ta", "Si", "Si", "Si", "Ta", "Ta", "Ta", "Ta", "Ta", "Ta", "Si", "Si", "Si", "Ta", "Ta", "Ta", "Ta", "Ta", "Ta", "Si", "Si", "Si", "Ta", "Ta", "Ta", "Ta", "Ta", "Ta", "Si", "Si", "Si", "Ta", "Ta", "Ta", "Sn", "Sn", "Sn", "Sn", "Sn", "Sn", "Sn", "Sn", "Sn", "Sn", "Sn", "Sn", "Sn", "Sn", "Sn", "Sn", "Sn", "Sn", "Sn", "Sn", "Sn", "Sn", "Sn", "Sn", "Sn", "Sn", "Sn", "Sn", "Sn", "Sn", "Sn", "Sn"], "positions_angstrom": [[-0.745, 3.185, 5.583], [-2.009, 8.052, 5.583], [-3.272, 12.919, 5.583], [1.822, 2.457, 5.5], [0.559, 7.324, 5.5], [-4.469, 7.324, 5.5], [-4.404, 9.945, 6.112], [1.888, 5.078, 6.112], [-3.141, 5.078, 6.112], [0.558, 0.839, 7.254], [-0.705, 5.706, 7.254], [-1.968, 10.573, 7.254], [0.638, 3.444, 7.668], [-0.626, 8.31, 7.668], [-5.654, 8.31, 7.668], [-4.429, 12.487, 7.96], [-1.903, 2.754, 7.96], [-3.166, 7.62, 7.96], [-4.438, 9.974, 9.278], [1.854, 5.107, 9.278], [-3.175, 5.107, 9.278], [-0.665, 4.405, 9.57], [-1.928, 9.272, 9.57], [-6.957, 9.272, 9.57], [0.628, 2.134, 9.935], [-0.636, 7.001, 9.935], [-1.899, 11.867, 9.935], [-4.46, 12.5, 11.205], [-1.939, 2.761, 11.202], [-3.193, 7.628, 11.212], [-3.174, 10.231, 11.548], [3.117, 5.369, 11.556], [-1.91, 5.36, 11.555], [0.6, 4.671, 11.876], [-0.658, 9.547, 11.881], [-5.687, 9.55, 11.878], [0.593, 2.152, 13.163], [-0.677, 7.018, 13.148], [-1.926, 11.885, 13.129], [-4.448, 11.216, 13.489], [1.821, 6.324, 13.499], [-3.182, 6.338, 13.506], [-4.413, 13.812, 13.834], [-1.858, 4.062, 13.818], [-3.12, 8.968, 13.838], [0.59, 4.685, 15.159], [-0.656, 9.592, 15.147], [-5.736, 9.611, 15.063], [-5.641, 12.201, 15.493], [0.57, 7.249, 15.454], [-4.413, 7.396, 15.398], [-3.096, 11.468, 15.683], [-0.589, 1.649, 15.688], [-1.908, 6.691, 15.757], [-1.898, 4.118, 16.886], [-0.566, 6.57, 18.397], [-4.692, 10.774, 17.929], [-2.974, 13.561, 17.663], [0.463, 2.863, 18.084], [2.012, 5.266, 17.963], [-2.427, 8.981, 17.412], [-4.227, 6.296, 17.849], [-1.399, 0.681, 20.896], [0.513, 3.082, 20.996], [-4.184, 6.748, 20.896], [-2.295, 9.119, 20.562], [-3.349, 3.033, 20.924], [-1.519, 5.327, 20.862], [-6.454, 8.726, 20.704], [-4.518, 11.157, 20.927], [-2.935, 3.499, 23.832], [-1.053, 5.932, 23.832], [-5.772, 9.582, 23.832], [-3.889, 12.016, 23.832], [-0.105, 2.282, 23.832], [1.777, 4.716, 23.832], [-2.942, 8.366, 23.832], [-4.824, 5.932, 23.832], [-1.517, 0.457, 26.765], [0.365, 2.89, 26.765], [-4.353, 6.541, 26.765], [-2.471, 8.974, 26.765], [-3.406, 2.89, 26.765], [-1.523, 5.324, 26.765], [-6.242, 8.974, 26.765], [-4.36, 11.408, 26.765]]}, "work_of_adhesion_is_capped": "The calculated work to part is larger than the metal's own work of cohesion, so the work of adhesion is the latter. The work to part is the interface's, and a margin of under about 0.1 J/m² doesn't settle which would break first.", "notes_on_the_results": {"warnings": ["The first layer has been pulled out of shape. For 1 of its 8 Sn, the nearest atom of the film's other layers is 4.17 Å away, against 3.03 Å as it was laid. Parting the film just behind that layer wasn't calculated."]}, "run_times": ["search of a film's placings with PET-MAD (86 atoms): 82 s on 16 vCPUs (AMD EPYC).", "r²SCAN+rVV10 relaxation of a slab, 5 runs (32 to 86 atoms): 66 to 503 s each on 16 vCPUs (AMD EPYC)."]}